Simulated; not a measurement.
{"formula": "GdCu4Ag", "space_group": "F-43m", "property": "orbital make-up of the electronic states", "method": {"name": "r²SCAN, with Löwdin's projections of the states", "program": "our DFT code", "known_error": "In our tests on 61 crystals, our DFT code and VASP agreed within 0.05 eV on a centre and 1 point on a share nine times in ten, but another choice of orbitals often changes a share by 10 to 60% of itself, and typically moves a centre by 0.1 eV, or by 0.3 for an early metal's d and 0.7 for a metal's p."}, "notes": ["Our DFT code projects the states on free atoms' orbitals, made orthogonal by Löwdin's method, and our own script averages over energy, so counts and shares are approximate.", "A shell's centre is the mean energy of the middle 80% of its filled states, over all its element's atoms, and its marks are the means around their 10% and 90% points. Its count includes its share of the bonds, so a formally empty shell has one too.", "r²SCAN puts Gd's filled 4f states about 3 eV too high, and its empty ones too low.", "Energies are from the Fermi level, and states are counted down to −12 eV, or −17 for Gd 5d. A shell may have gaps between its marks, so its centre is a mean and needn't be a level. Weight in a distant band can pull a mark far out, and the centre too.", "Densities of states are of both spins, and are converged to about 5%, except beside narrow peaks and in dips. Those at the Fermi level are averaged over about 0.1 eV, so beside a steep edge they take in its tail.", "The d shell of Gd is wide enough to take in part of the neighbours' states, so its weight in the filled states and at the Fermi level can be too high.", "These states are calculated without spin–orbit coupling, which would split Gd 4f.", "The remaining notes are on the crystal's structure and ground state.", "r²SCAN can choose the wrong magnetic order in a metal."], "caution": "Some of these results are doubtful; see the notes after them.", "values": {"filled_shells": {"Gd 5d": {"electrons_per_atom": 2.7, "centre_eV": -2.73, "lower_mark_eV": -5.7, "upper_mark_eV": -0.2}, "Gd 4f": {"electrons_per_atom": 7.1, "centre_eV": -5.09, "lower_mark_eV": -5.3, "upper_mark_eV": -4.9}, "Cu 3d": {"electrons_per_atom": 9.7, "centre_eV": -3.1, "lower_mark_eV": -4.3, "upper_mark_eV": -2.2}, "Ag 4d": {"electrons_per_atom": 9.8, "centre_eV": -5.1, "lower_mark_eV": -5.7, "upper_mark_eV": -3.4}}, "states_at_the_fermi_level_per_eV_per_atom": 0.46, "mean_states_per_eV_per_atom_in_ranges_from_the_fermi_level": {"−1.5 to 0 eV": 0.33, "−0.3 to 0 eV": 0.58, "0 to 0.3 eV": 0.41, "0 to 1.5 eV": 0.26}, "shares_at_the_fermi_level_percent": {"Gd 5d": 31, "Cu 3d": 20, "Gd 4f": 1, "Ag 4d": 1, "the rest": 47}, "states_at_the_fermi_level_per_eV_per_atom_of_its_element": {"Gd 5d": 0.85, "Gd 4f": 0.037, "Cu 3d": 0.14, "Ag 4d": 0.024}}, "structure": {"cell": {"a": 7.114}, "sites": [["Gd", "4a", 0, 0, 0], ["Cu", "16e", 0.6237, 0.6237, 0.6237], ["Ag", "4c", 0.25, 0.25, 0.25]], "relaxed_in": "r²SCAN", "starting_structure": "a calculated one from the Open Quantum Materials Database"}, "ground_state": {"method": "r²SCAN", "program": "our DFT code", "energy_above_hull_meV_per_atom": 0, "magnetic_order": "antiferromagnetic", "kind_of_order_is_decided_in_this_method": false}, "notes_on_the_results": {"notes": ["Within 1.5 eV of the Fermi level the density of states, per eV and atom and averaged over about 0.1 eV, is highest (0.64) at −0.25 eV. It stays above half of that from −0.58 to +0.68 eV. Within 1.5 eV of the Fermi level it is lowest (0.031) at +1.15 eV.", "The rest of the states lies in shells that aren't named, such as most elements' outer s, or in no orbital, as between the atoms. At the Fermi level it is so large that the named shells are a poor description. Most metals' empty p shells aren't projected on, so their neighbours' counts and shares take in part of that weight.", "The remaining notes are on the crystal's structure and ground state.", "The magnetic order is undecided, since the lowest states are too close to rank with confidence."]}, "run_times": {"this_property": ["Our DFT code, r²SCAN single point with density of states (12 atoms, 245 k-points, 1,521-point k-mesh for the density of states, spin-polarised): 55 s on 16 vCPUs (AMD EPYC)."]}}